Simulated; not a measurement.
{"formula": "SrFe4As12", "space_group": "Im-3", "property": "Bader charges", "method": {"name": "r²SCAN, with Bader's analysis of the density", "program": "our DFT code", "known_error": "In our tests on over 100 crystals, our DFT code's and VASP's mean charges of an element differed by 0.01 e in the median, and by about 0.3 e at most, in perchlorates, where our DFT code's match a calculation with all the electrons."}, "notes": ["Sites are numbered by element in the order of the structure's list, and are given only where an element's atoms differ by 0.05 e or more.", "A range is over the atoms of one site, which the magnetic order or its distortion makes unlike.", "A Bader charge is not an oxidation state: in a salt it's usually smaller, and in an alloy it also counts how the atoms share the space.", "Our own script averages the atoms' charges, and gives any maximum of the density on a bond between two like atoms of a non-metal or metalloid to those atoms.", "Electrons between the atoms, as in an electride, count as an atom's unless the density has a maximum there.", "The remaining notes are on the crystal's structure and ground state.", "r²SCAN puts the magnetic metals Cr, Fe and Co too low in energy beside many of their compounds, so one that has been made can seem unstable, most of all where that element is among its competing phases.", "r²SCAN can give a metal moments that are too large, or that the real one lacks, and can choose the wrong order."], "caution": "The crystal's structure or ground state is in some doubt; see the notes after the results.", "structure": {"cell": {"a": 8.343}, "sites": [["Sr", "2a", 0, 0, 0], ["Fe", "8c", 0.25, 0.25, 0.25], ["As", "24g", 0, 0.1537, 0.3462]], "relaxed_in": "r²SCAN", "starting_structure": "a calculated one from the Alexandria database"}, "values": {"mean_charges_e": {"Sr": 1.39, "Fe": 0.3, "As": -0.22}, "charges_of_unlike_sites_e": {"Fe": {"from": 0.24, "to": 0.36}, "As": {"from": -0.26, "to": -0.17}}, "mean_basin_volumes_Å3": {"Sr": 16.5, "Fe": 11.3, "As": 19.0}}, "ground_state": {"method": "r²SCAN", "program": "our DFT code", "energy_above_hull_meV_per_atom": 7, "magnetic_order": "antiferromagnetic", "kind_of_order_is_decided_in_this_method": false}, "notes_on_the_results": {"notes": ["The remaining notes are on the crystal's structure and ground state.", "The magnetic order is undecided, since a last start reached a state below the one that is given, and no other orders were tried there.", "Relaxed from the opposed order's symmetrised structure and larger moments, the crystal reaches a state with parallel spins that lies 3.3 meV per magnetic atom below the state that is given. So it would distort, and the values are the undistorted crystal's.", "In its magnetic order, a distortion strains the crystal by up to 0.3% and shifts atoms by up to 0.04 Å, which is averaged out in the structure that is given."]}, "run_times": {"this_property": ["Our DFT code, r²SCAN single point with Bader charges (34 atoms, 144 k-points, spin-polarised): 11 min on 32 vCPUs (AMD EPYC)."]}}